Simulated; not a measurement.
{"series": "Guests put into the same voids of amorphous Ti₃₇Al₂₇C₃₆, in which only the guest changes", "guest": "W", "host": "amorphous Ti₃₇Al₂₇C₃₆", "what": "One extra W atom, put in turn into each cell's roomiest void and the roomiest that lies 4.5 Å or more from that, and the lowest way that was found out of the place in which it comes to rest. That can be the site of a host atom, which it has pushed away. These are single hops, often uphill or with neighbours moving too, and not a path across the film.", "method": "Plane-wave PAW DFT in our DFT code, in neutral cells at the host's own lattice, with a Gaussian smearing of 0.1 eV and no vibrational terms. r²SCAN relaxed the atoms to about 0.025 eV/Å, and ran climbing-image elastic bands to 0.06, at the one k-point (¼, ¼, ¼) and without the program's default test that a top has only one unstable direction. Its energies are single points with a search for lower electronic states, on a shifted 2×2×2 mesh, with a smooth cutoff centred on 510 eV, and are extrapolated to no smearing. PBEsol and RPBE have the same structures, scaled to the host's volume in that functional, with no relaxation or search of their own, so a very low barrier can come out negative. They start from r²SCAN's state, or for a foreign guest from V to Ni afresh, with a moment on it.", "search": "The learned potential PET-MAD-S 1.6 let the guest fall, up to six times, to any lower state that it found within 2 Å or behind a barrier under 0.3 eV. It then pulled it in up to 16 directions until it rested in a well 2 Å or more away, and relaxed up to six of those paths. r²SCAN ran up to four of the lowest. From r²SCAN's start, another learned potential then made bands to up to 32 points around the guest, and r²SCAN ran up to three of the lowest. Where r²SCAN met a lower start, both searches proposed again from there, for up to six rounds in all. r²SCAN's lowest band from the last start that moves the guest 1.8 Å or more is given, with any that ends in a well preferred. In 1 of the voids a like guest's result pointed to a much lower path or site, so its path, or its whole structure with this guest in its place, was tried too, with more rounds from any lower start. ", "definitions": "The solution energy is the cell's with the guest, less the host's and that of an atom of the guest's element. Where the host relaxed to a lower state once the guest was taken out, that state is the reference (host_settled_by_eV). The barrier is the path's top over its start, and the top over the element is the sum of those two. Any settling of the glass along the path counts in its top and end. Where the guest's resting place includes the chief moves of a still lower state, which the same cell reached once a guest was taken out in another run, that one is the reference (host_settled_in_another_run_by_eV). An element's reference is its crystal, relaxed in each functional: body-centred cubic W. A rate is (kT/h) exp(−barrier/kT), with that prefactor assumed, for a guest that is already at the start. It ignores the hop back, and so is no rate of diffusion. Neighbours lie within 0.45 Å of the sum of the two covalent radii. Charges and volumes are Bader's, and are null where the program warned of unstable basins at or beside the guest, and for Be, whose charges proved erratic. Moments are Hirshfeld's, and in a host that is otherwise no magnet a small one on the cell alone may be an artefact. atoms_near lists those within 3.6 Å of the guest, by their x, y and z from it in Å. band is at the one k-point, and gives each image's distance of the guest from its start in Å, and its energy in eV. Of the other bands, an unfinished one was usually stopped as too high, so its top is no saddle, and one to no well ends under 0.05 eV below its top. band's_warnings are the program's own codes. estimated_change_at_a_relaxed_volume_eV comes from the pressures and the bulk modulus, and isn't included in any value.", "lab_check": "This missed its check. It rests on three loose measurements of Cu's activation energy, with a mark of 25% on average. The last probably includes the energy of solution, and our mean top over the element is 58% under it. We found no value that we could use for amorphous Ta–N, Ta–Si–N, Ti–Si–N, W–N or a carbide. In 32 scored cases in metallic glasses the same barrier was on average 53% off, and too low in all. So these single hops' barriers and rates shouldn't be taken for those of long-range diffusion. No solution energy was checked.", "known_errors": "Sites differ, so in nitrides and carbides a case's mean solution energy has a standard error of about 0.24 eV (34% of its typical size), and its mean barrier one of 0.23 eV (18%). In other hosts those are 0.16 eV (26%) and 0.18 eV (16%). A missed path leaves a barrier too high, and a missed site leaves a solution energy too high and usually its barrier too low. A settling of the glass that no run exposed counts as binding, and leaves a solution energy too low. The later rounds of the search lowered the first round's top by over 0.1 eV in 161 of 791 voids. In 5% of hops the motion across the top is chiefly the host's, so the barrier of the guest's own step may differ. In 15 cases, a search twice as hard from another seed moved 90 solution energies by a mean of 0.24 eV (31% of their mean size): 22 down and 14 up by over 0.1 eV, and at worst by 2.0. It moved 88 barriers by a mean of 0.29 eV (22% of their mean size): 22 down and 24 up by over 0.1 eV, and at worst by 2.5. It moved those 15 cases' mean barriers by a mean of 0.16 eV (12% of their mean size). Going from the one k-point to the mesh moved 1309 barriers of voids and vacancies by a mean of 0.05 eV (5% of their mean size), and a 3×3×3 mesh then moved 16 voids' barriers by a mean of 0.02 eV (1% of their mean size). VASP's r²SCAN, on the same structures, differed from 23 barriers by a mean of 0.005 eV (0.5% of their mean size). The test of a top's order left 13 voids' barriers unchanged, 12 of them in metallic glasses. Three more, in trial cells of nitrides, gave no comparison, as the repeat found a lower start. No larger cell was tried.", "the_host": {"cells": "3 periodic cells with no surface, chosen from four or five for a low energy and no strong Bragg peak, though so small a cell can be partly ordered or demixed. Learned potentials quenched them from the melt (NEP89, under 1 GPa, at about 8 and 10 K/ps; PET-MAD-S 1.6 at about 200 K/ps). The learned PET-MAD-S 1.6 annealed each briefly and kept whichever of 550 or more local disturbances, swaps of unlike atoms among them, lowered it, and r²SCAN relaxed it to about zero stress. Such a glass can still settle further, and a deposited film can be more porous, less pure or crystalline.", "atoms_in_a_cell": {"Al": 30, "C": 40, "Ti": 40}, "in_r²SCAN_without_spin": {"density_g_cm3": 3.9, "one_cell's_rough_bulk_modulus_GPa": 140, "states_at_the_Fermi_level_per_eV_and_atom": 0.38}}, "over_the_voids": {"solution_energy_eV": {"count": 6, "mean": {"r²SCAN": 0.99, "PBEsol": 0.84, "RPBE": 0.93}, "r²SCAN's_range": [0.02, 2.29], "r²SCAN's_standard_error": 0.36, "methods'_agreement_beyond_0.05_eV": {"on_each_member's_sign": {"agree": 5, "disagree": 0, "too_close_to_tell": 1}, "on_each_pair's_order": {"agree": 14, "disagree": 0, "too_close_to_tell": 1}}}, "barrier_eV": {"count": 6, "mean": {"r²SCAN": 1.23, "PBEsol": 1.27, "RPBE": 1.21}, "r²SCAN's_range": [0.83, 1.78], "r²SCAN's_standard_error": 0.16, "methods'_agreement_beyond_0.05_eV": {"on_each_member's_sign": {"agree": 6, "disagree": 0}, "on_each_pair's_order": {"agree": 14, "disagree": 0, "too_close_to_tell": 1}}}, "top_over_the_element_eV": {"count": 6, "mean": {"r²SCAN": 2.22, "PBEsol": 2.1, "RPBE": 2.13}, "r²SCAN's_range": [1.54, 3.33], "r²SCAN's_standard_error": 0.27, "methods'_agreement_beyond_0.05_eV": {"on_each_member's_sign": {"agree": 6, "disagree": 0}, "on_each_pair's_order": {"agree": 14, "disagree": 1}}}}, "voids": [{"cell": 1, "solution_energy_eV": {"r²SCAN": 0.02, "PBEsol": 0.2, "RPBE": 0.09}, "barrier_eV": {"PBEsol": 1.64, "RPBE": 1.67}, "top_over_the_element_eV": {"PBEsol": 1.84, "RPBE": 1.75}, "end_over_start_eV": {"PBEsol": 1.19, "RPBE": 1.09}, "log10_of_the_hop's_rate_per_s": {"100 °C": {"r²SCAN": -9.8, "PBEsol": -9.3, "RPBE": -9.6, "spread": 0.5}, "400 °C": {"r²SCAN": 0.6, "PBEsol": 0.8, "RPBE": 0.7, "spread": 0.2}}, "host_settled_in_another_run_by_eV": {"r²SCAN": 0.41}, "in_r²SCAN": {"start's_distance_from_the_void_Å": 1.2, "at_the_start": {"neighbours": {"Al": {"count": 5, "shortest_Å": 2.65, "mean_Å": 2.79}, "C": {"count": 2, "shortest_Å": 2.03, "mean_Å": 2.08}, "Ti": {"count": 7, "shortest_Å": 2.99, "mean_Å": 3.21}}, "charge_e": null, "moment_μB": 0.0}, "host_atoms_displaced_over_1_Å_at_the_start": {"Al": 1, "C": 3, "Ti": 1}, "rise_in_the_cell's_pressure_on_insertion_GPa": 1.65, "estimated_change_at_a_relaxed_volume_eV": {"solution_energy": 0.0, "barrier": 0.02}, "at_the_top": {"neighbours": {"Al": {"count": 5, "shortest_Å": 2.63, "mean_Å": 2.76}, "C": {"count": 1, "shortest_Å": 2.31, "mean_Å": 2.31}, "Ti": {"count": 5, "shortest_Å": 2.73, "mean_Å": 3.11}}, "charge_e": null, "moment_μB": 0.0, "atoms_near": "C -0.45 1.31 -1.85; Al -0.19 -2.53 0.68; Al -2.05 -0.16 1.66; Al -2.27 1.00 -0.93; Al 2.68 0.12 -0.42; Ti -0.06 2.70 -0.40; C 0.50 2.35 1.70; Ti -0.55 -0.44 -2.89; Ti 2.19 -1.64 1.48; Al -0.13 0.94 2.99; Ti 1.58 1.70 -2.29; Al -1.90 -2.34 -1.50; Ti 1.21 -2.62 -1.96; C 2.91 -1.89 -0.59"}, "moving_most_across_the_top": "the guest", "at_the_end": {"neighbours": {"Al": {"count": 6, "shortest_Å": 2.59, "mean_Å": 2.93}, "C": {"count": 2, "shortest_Å": 2.28, "mean_Å": 2.33}, "Ti": {"count": 5, "shortest_Å": 2.49, "mean_Å": 2.72}}, "charge_e": null, "moment_μB": 0.0}, "jump_Å": 1.86, "neighbours_left_behind": 5, "other_atoms_that_moved_over_1_Å": ["Ti 1.9", "Al 1.3"], "band": [[0.0, 0.0], [0.1, 0.29], [0.1, 0.57], [0.3, 0.86], [1.0], [1.6, 1.22], [1.8, 0.79], [1.6, 1.17], [1.6, 1.25], [1.7, 1.3], [1.9, 1.06]], "band's_warnings": ["neb_end_point"], "other_bands'_tops_eV": ["1.88 (unfinished)", "1.99 (unfinished)", "2.19 (unfinished)", "3.37 (unfinished)", "4.29 (unfinished)"], "moved_with_spin": false, "rise_in_the_cell's_pressure_from_start_to_top_GPa": -0.73}}, {"cell": 1, "took_the_site_of_a_host_atom": "Al", "solution_energy_eV": {"r²SCAN": 1.81, "PBEsol": 1.29, "RPBE": 1.44}, "barrier_eV": {"r²SCAN": 0.83, "PBEsol": 0.91, "RPBE": 0.81}, "top_over_the_element_eV": {"r²SCAN": 2.65, "PBEsol": 2.21, "RPBE": 2.25}, "end_over_start_eV": {"r²SCAN": 0.41, "PBEsol": 0.4, "RPBE": 0.53}, "log10_of_the_hop's_rate_per_s": {"100 °C": {"r²SCAN": 1.6, "PBEsol": 0.6, "RPBE": 1.9, "spread": 1.3}, "400 °C": {"r²SCAN": 6.9, "PBEsol": 6.3, "RPBE": 7.1, "spread": 0.8}}, "host_settled_in_another_run_by_eV": {"r²SCAN": 0.55}, "in_r²SCAN": {"start's_distance_from_the_void_Å": 2.3, "at_the_start": {"neighbours": {"Al": {"count": 4, "shortest_Å": 2.49, "mean_Å": 2.69}, "C": {"count": 4, "shortest_Å": 2.13, "mean_Å": 2.23}, "Ti": {"count": 6, "shortest_Å": 2.6, "mean_Å": 2.87}}, "charge_e": null, "moment_μB": 0.0, "atoms_near": "C 0.34 2.10 -0.21; C -2.07 -0.03 0.83; C -1.37 0.09 -1.81; C 1.57 -0.03 -1.66; Al 1.09 -0.29 2.22; Ti -1.88 1.77 -0.27; Al 0.69 -2.37 0.80; Al 0.19 1.38 -2.19; Ti 0.08 -1.81 -2.04; Ti 2.48 1.30 -0.14; Ti -2.32 -1.47 -0.75; Al 2.46 -1.64 -0.88; Ti -1.61 -1.46 2.25; Ti 0.05 2.60 1.78; C 1.14 -3.20 -1.04"}, "host_atoms_displaced_over_1_Å_at_the_start": {"Al": 2, "C": 2, "Ti": 1}, "rise_in_the_cell's_pressure_on_insertion_GPa": 2.05, "estimated_change_at_a_relaxed_volume_eV": {"solution_energy": -0.05, "barrier": -0.03}, "at_the_top": {"neighbours": {"Al": {"count": 4, "shortest_Å": 2.54, "mean_Å": 2.71}, "C": {"count": 3, "shortest_Å": 2.07, "mean_Å": 2.17}, "Ti": {"count": 6, "shortest_Å": 2.56, "mean_Å": 2.9}}, "charge_e": -0.98, "volume_Å³": 22.1, "moment_μB": 0.0}, "moving_most_across_the_top": "C, 3.2 Å from the guest", "at_the_end": {"neighbours": {"Al": {"count": 4, "shortest_Å": 2.49, "mean_Å": 2.7}, "C": {"count": 4, "shortest_Å": 2.17, "mean_Å": 2.24}, "Ti": {"count": 6, "shortest_Å": 2.56, "mean_Å": 2.9}}, "charge_e": null, "moment_μB": 0.0}, "jump_Å": 2.13, "neighbours_left_behind": 6, "other_atoms_that_moved_over_1_Å": ["Al 2.3", "Ti 1.3", "Al 1.2"], "band": [[0.0, 0.0], [0.4, 0.78], [0.6, 0.16], [1.2, 0.64], [1.9, 0.09], [2.1, 0.49], [2.1, 0.37]], "band's_warnings": ["neb_end_point"], "other_bands'_tops_eV": ["0.78", "0.95 (to no well)", "2.11 (unfinished)", "2.72 (unfinished)"], "moved_with_spin": false, "rise_in_the_cell's_pressure_from_start_to_top_GPa": 0.31}}, {"cell": 2, "solution_energy_eV": {"r²SCAN": 0.57, "PBEsol": 0.57, "RPBE": 0.67}, "barrier_eV": {"r²SCAN": 0.97, "PBEsol": 0.92, "RPBE": 0.91}, "top_over_the_element_eV": {"r²SCAN": 1.54, "PBEsol": 1.49, "RPBE": 1.58}, "end_over_start_eV": {"r²SCAN": 0.24, "PBEsol": 0.42, "RPBE": 0.28}, "log10_of_the_hop's_rate_per_s": {"100 °C": {"r²SCAN": -0.3, "PBEsol": 0.5, "RPBE": 0.6, "spread": 0.9}, "400 °C": {"r²SCAN": 5.9, "PBEsol": 6.3, "RPBE": 6.3, "spread": 0.4}}, "in_r²SCAN": {"start's_distance_from_the_void_Å": 0.2, "at_the_start": {"neighbours": {"Al": {"count": 8, "shortest_Å": 2.52, "mean_Å": 2.74}, "C": {"count": 1, "shortest_Å": 2.25, "mean_Å": 2.25}, "Ti": {"count": 3, "shortest_Å": 2.55, "mean_Å": 2.63}}, "charge_e": null, "moment_μB": 0.0, "atoms_near": "C 1.93 1.16 -0.05; Al -2.37 0.84 -0.25; Ti 1.58 0.02 -2.00; Al 0.15 -2.32 -1.16; Al -0.96 0.44 2.39; Al 0.01 -1.98 1.74; Ti 0.38 2.50 0.82; Ti 1.85 0.27 1.94; Al -1.41 -0.35 -2.42; Al -0.54 2.07 -1.88; Al -2.28 -1.76 -0.01; Al 2.31 -1.95 0.23"}, "host_atoms_displaced_over_1_Å_at_the_start": {}, "rise_in_the_cell's_pressure_on_insertion_GPa": 1.25, "estimated_change_at_a_relaxed_volume_eV": {"solution_energy": -0.06, "barrier": 0.02}, "at_the_top": {"neighbours": {"Al": {"count": 8, "shortest_Å": 2.46, "mean_Å": 2.75}, "Ti": {"count": 3, "shortest_Å": 2.5, "mean_Å": 2.96}}, "charge_e": null, "moment_μB": 0.0, "atoms_near": "Al -2.19 1.14 0.00; Ti 2.04 0.54 -1.34; Al 0.57 -2.43 -0.57; Al -2.04 -1.55 0.50; Al 0.38 -1.57 2.10; Al -0.65 0.80 2.52; Al -0.23 2.43 -1.41; Al -1.45 0.46 -2.56; C 2.44 1.74 0.43; Ti 0.83 2.87 1.12; Al 2.69 -1.60 0.67; Ti 2.14 0.71 2.27; Al -1.56 -2.37 -2.01"}, "moving_most_across_the_top": "the guest", "at_the_end": {"neighbours": {"Al": {"count": 8, "shortest_Å": 2.46, "mean_Å": 2.7}, "Ti": {"count": 4, "shortest_Å": 2.74, "mean_Å": 2.93}}, "charge_e": null, "moment_μB": 0.0}, "jump_Å": 2.31, "neighbours_left_behind": 5, "other_atoms_that_moved_over_1_Å": ["Al 1.8", "Al 1.5"], "band": [[0.0, 0.0], [0.0, 0.14], [0.1, 0.29], [0.7, 0.97], [1.1, 0.75], [1.2, 0.75], [1.4, 0.77], [1.7, 0.77], [2.0, 0.54], [2.2, 0.34], [2.3, 0.21]], "other_bands'_tops_eV": ["1.00", "1.15", "1.15", "1.75 (unfinished)", "1.90 (unfinished)"], "moved_with_spin": false, "rise_in_the_cell's_pressure_from_start_to_top_GPa": -0.25}}, {"cell": 2, "took_the_site_of_a_host_atom": "Al", "solution_energy_eV": {"r²SCAN": 0.84, "PBEsol": 0.73, "RPBE": 0.91}, "barrier_eV": {"r²SCAN": 1.09, "PBEsol": 1.27, "RPBE": 1.14}, "top_over_the_element_eV": {"r²SCAN": 1.94, "PBEsol": 2.0, "RPBE": 2.05}, "end_over_start_eV": {"r²SCAN": 0.26, "PBEsol": 0.32, "RPBE": 0.32}, "log10_of_the_hop's_rate_per_s": {"100 °C": {"r²SCAN": -1.9, "PBEsol": -4.3, "RPBE": -2.5, "spread": 2.4}, "400 °C": {"r²SCAN": 5.0, "PBEsol": 3.6, "RPBE": 4.6, "spread": 1.4}}, "in_r²SCAN": {"start's_distance_from_the_void_Å": 3.1, "at_the_start": {"neighbours": {"Al": {"count": 8, "shortest_Å": 2.61, "mean_Å": 2.73}, "C": {"count": 1, "shortest_Å": 2.01, "mean_Å": 2.01}, "Ti": {"count": 3, "shortest_Å": 3.1, "mean_Å": 3.38}}, "charge_e": null, "moment_μB": 0.0}, "host_atoms_displaced_over_1_Å_at_the_start": {"Al": 7}, "rise_in_the_cell's_pressure_on_insertion_GPa": 0.36, "estimated_change_at_a_relaxed_volume_eV": {"solution_energy": -0.01, "barrier": 0.0}, "at_the_top": {"neighbours": {"Al": {"count": 7, "shortest_Å": 2.46, "mean_Å": 2.69}, "Ti": {"count": 5, "shortest_Å": 2.89, "mean_Å": 3.04}}, "charge_e": null, "moment_μB": 0.0, "atoms_near": "Al -2.13 1.00 0.72; Al 2.00 -1.01 -1.16; Al 2.05 0.36 1.49; Al -0.08 -0.01 -2.66; Al -0.31 -0.52 2.68; Al 1.84 1.95 -0.73; Ti 1.12 -2.30 1.35; Ti -0.07 2.22 1.86; C -1.48 1.44 -2.10; Ti -0.48 -2.67 -1.15; C -0.93 -2.71 1.00; Al -1.05 2.85 -0.63; Ti -2.68 -1.55 0.76; Ti -2.61 -0.58 -1.88; C 1.60 -2.87 -0.72"}, "moving_most_across_the_top": "the guest", "at_the_end": {"neighbours": {"Al": {"count": 6, "shortest_Å": 2.49, "mean_Å": 2.64}, "C": {"count": 1, "shortest_Å": 2.26, "mean_Å": 2.26}, "Ti": {"count": 5, "shortest_Å": 2.65, "mean_Å": 2.95}}, "charge_e": null, "moment_μB": 0.0}, "jump_Å": 2.47, "neighbours_left_behind": 5, "other_atoms_that_moved_over_1_Å": ["Al 1.9", "Al 1.3"], "band": [[0.0, 0.0], [0.1, 0.16], [0.6, 0.34], [0.9, 0.54], [1.4, 0.51], [1.5, 0.65], [2.0, 1.0], [2.4, 0.48], [2.5, 0.25], [2.5, 0.18]], "other_bands'_tops_eV": ["1.00", "1.00", "1.62 (unfinished)", "1.68 (unfinished)", "1.87 (unfinished)"], "moved_with_spin": false, "rise_in_the_cell's_pressure_from_start_to_top_GPa": 0.1}}, {"cell": 3, "solution_energy_eV": {"r²SCAN": 0.4, "PBEsol": 0.16, "RPBE": 0.34}, "barrier_eV": {"r²SCAN": 1.78, "PBEsol": 1.77, "RPBE": 1.72}, "top_over_the_element_eV": {"r²SCAN": 2.18, "PBEsol": 1.93, "RPBE": 2.06}, "end_over_start_eV": {"r²SCAN": -0.02, "PBEsol": -0.19, "RPBE": -0.07}, "log10_of_the_hop's_rate_per_s": {"100 °C": {"r²SCAN": -11.2, "PBEsol": -11.0, "RPBE": -10.3, "spread": 0.9}, "400 °C": {"r²SCAN": -0.2, "PBEsol": -0.1, "RPBE": 0.3, "spread": 0.5}}, "in_r²SCAN": {"start's_distance_from_the_void_Å": 1.1, "at_the_start": {"neighbours": {"Al": {"count": 6, "shortest_Å": 2.53, "mean_Å": 2.7}, "C": {"count": 2, "shortest_Å": 2.02, "mean_Å": 2.02}, "Ti": {"count": 5, "shortest_Å": 3.15, "mean_Å": 3.28}}, "charge_e": null, "moment_μB": 0.0}, "host_atoms_displaced_over_1_Å_at_the_start": {}, "rise_in_the_cell's_pressure_on_insertion_GPa": 0.41, "estimated_change_at_a_relaxed_volume_eV": {"solution_energy": 0.0, "barrier": -0.02}, "at_the_top": {"neighbours": {"Al": {"count": 7, "shortest_Å": 2.4, "mean_Å": 2.63}, "C": {"count": 2, "shortest_Å": 2.21, "mean_Å": 2.29}, "Ti": {"count": 2, "shortest_Å": 3.35, "mean_Å": 3.37}}, "charge_e": null, "moment_μB": 0.0, "atoms_near": "C -1.01 1.92 -0.45; C 1.97 0.78 1.07; Al 0.93 1.70 -1.41; Al -2.12 -0.78 1.04; Al 0.52 0.44 2.47; Al -0.79 -2.10 -1.24; Al 2.64 -0.65 -0.27; Al 0.54 -2.51 1.00; Al 0.87 -0.51 -2.73; C -0.13 3.10 -0.29; Ti -1.18 2.68 1.63; Ti -3.05 1.48 -0.18; Al 1.36 3.01 1.06; C -2.69 1.15 1.90"}, "moving_most_across_the_top": "Al, 2.4 Å from the guest", "at_the_end": {"neighbours": {"Al": {"count": 5, "shortest_Å": 2.59, "mean_Å": 2.87}, "C": {"count": 4, "shortest_Å": 2.16, "mean_Å": 2.19}, "Ti": {"count": 5, "shortest_Å": 2.86, "mean_Å": 3.19}}, "charge_e": null, "moment_μB": 0.0}, "jump_Å": 2.58, "neighbours_left_behind": 9, "other_atoms_that_moved_over_1_Å": ["Al 2.6"], "band": [[0.0, 0.0], [0.1, 0.33], [0.7, 1.04], [1.5, 0.7], [1.6, 0.74], [2.0, 1.54], [2.2, 1.76], [2.2, 1.35], [2.1, 1.09], [2.5, 0.71], [2.6, 0.02]], "other_bands'_tops_eV": ["1.84", "1.84", "1.98 (unfinished)", "2.03 (unfinished)", "3.04 (unfinished)"], "proposed_paths_that_gave_no_band": 1, "moved_with_spin": false, "rise_in_the_cell's_pressure_from_start_to_top_GPa": 0.49}}, {"cell": 3, "took_the_site_of_a_host_atom": "Ti", "solution_energy_eV": {"r²SCAN": 2.29, "PBEsol": 2.06, "RPBE": 2.1}, "barrier_eV": {"r²SCAN": 1.04, "PBEsol": 1.08, "RPBE": 0.99}, "top_over_the_element_eV": {"r²SCAN": 3.33, "PBEsol": 3.14, "RPBE": 3.09}, "end_over_start_eV": {"r²SCAN": -1.32, "PBEsol": -0.91, "RPBE": -1.08}, "log10_of_the_hop's_rate_per_s": {"100 °C": {"r²SCAN": -1.2, "PBEsol": -1.7, "RPBE": -0.5, "spread": 1.2}, "400 °C": {"r²SCAN": 5.4, "PBEsol": 5.1, "RPBE": 5.7, "spread": 0.6}}, "in_r²SCAN": {"start's_distance_from_the_void_Å": 3.1, "at_the_start": {"neighbours": {"Al": {"count": 5, "shortest_Å": 2.63, "mean_Å": 2.8}, "C": {"count": 2, "shortest_Å": 2.07, "mean_Å": 2.13}, "Ti": {"count": 7, "shortest_Å": 2.55, "mean_Å": 3.07}}, "charge_e": null, "moment_μB": 0.0, "atoms_near": "C 1.24 -0.42 1.61; C -0.51 1.73 1.24; Ti 1.59 1.73 1.00; Ti -1.41 -2.14 0.08; Al 1.98 0.01 -1.73; Al 1.22 -2.33 0.48; Al -0.73 1.34 -2.22; Ti -2.46 0.88 1.02; Al -0.31 0.67 2.89; Al -2.48 -0.54 -1.59; Ti -0.23 -1.22 -3.05; Ti -1.07 3.18 0.00; Ti -0.11 -1.78 2.85; C -2.06 -0.28 2.86; Al 1.43 2.83 -1.57; C -1.66 -2.38 -2.06; Ti 3.38 -0.75 0.83; C -0.19 -3.30 1.43"}, "host_atoms_displaced_over_1_Å_at_the_start": {"C": 2, "Ti": 1}, "rise_in_the_cell's_pressure_on_insertion_GPa": 2.51, "estimated_change_at_a_relaxed_volume_eV": {"solution_energy": -0.19, "barrier": -0.02}, "at_the_top": {"neighbours": {"Al": {"count": 5, "shortest_Å": 2.55, "mean_Å": 2.81}, "C": {"count": 2, "shortest_Å": 2.09, "mean_Å": 2.26}, "Ti": {"count": 5, "shortest_Å": 2.59, "mean_Å": 2.8}}, "charge_e": null, "moment_μB": 0.0}, "moving_most_across_the_top": "the guest", "at_the_end": {"neighbours": {"Al": {"count": 6, "shortest_Å": 2.57, "mean_Å": 2.68}, "C": {"count": 1, "shortest_Å": 2.27, "mean_Å": 2.27}, "Ti": {"count": 6, "shortest_Å": 2.64, "mean_Å": 2.97}}, "charge_e": null, "moment_μB": 0.0}, "jump_Å": 2.19, "neighbours_left_behind": 5, "other_atoms_that_moved_over_1_Å": ["Al 2.0", "Ti 1.8", "C 1.1"], "band": [[0.0, 0.0], [0.2, 0.39], [0.8, 1.05], [1.1, 0.95], [1.4, 0.72], [1.8, -0.04], [1.9, -0.75], [1.9, -0.98], [2.0, -0.9], [2.1, -1.14], [2.2, -1.27]], "other_bands'_tops_eV": ["1.05", "1.26 (unfinished)", "1.26 (unfinished)", "1.38 (unfinished)", "2.19 (unfinished)"], "proposed_paths_that_gave_no_band": 1, "moved_with_spin": false, "rise_in_the_cell's_pressure_from_start_to_top_GPa": 0.12}}], "run_times": ["a search for paths on the learned potential PET-MAD-S 1.6 (111 atoms): 9,050 s on 16 vCPUs (AMD EPYC).", "r²SCAN relaxations and elastic bands in our DFT code, for a guest in a void, 18 runs (111 atoms): 39 to 80 s each on one H200.", "searches for saddles and their ends with a learned potential, and not DFT, 10 runs (111 atoms): 113 to 256 s each on one shared H100.", "a search for paths on the learned potential PET-MAD-S 1.6, 4 runs (111 atoms): 1,500 to 2,703 s each on 4 vCPUs (AMD EPYC, AMD EPYC 9755).", "searches for lower electronic states, and single points in r²SCAN, PBEsol and RPBE, in our DFT code, 8 runs (110 to 111 atoms): 23 to 68 s each on one H200.", "r²SCAN relaxations and elastic bands in our DFT code, for a guest in a void, 3 runs (111 atoms): 32 to 93 s each on one H100.", "searches for lower electronic states, and single points in r²SCAN, PBEsol and RPBE, in our DFT code (111 atoms): 111 s on one H100.", "r²SCAN relaxation of an element's crystal in our DFT code (1 atoms): 9 s on 8 vCPUs (AMD EPYC).", "PBEsol relaxation of an element's crystal in our DFT code (1 atoms): 7 s on 8 vCPUs (AMD EPYC).", "RPBE relaxation of an element's crystal in our DFT code (1 atoms): 8 s on 8 vCPUs (AMD EPYC)."]}